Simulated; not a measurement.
{"formula": "Ag5(PO4)F2", "space_group": "Amm2", "property": "Seebeck coefficient against doping and temperature", "of": {"carriers": "electrons"}, "method": {"name": "Boltzmann equation at a constant relaxation time, on r²SCAN's bands with spin–orbit coupling", "program": "The DFT code and BoltzTraP2 26.3.1", "known_error": "In our tests on 18 doped crystals with gaps under 1 eV in r²SCAN, it missed 76 measured coefficients by 24 μV/K in the median, and nine in ten by under 100."}, "notes": ["BoltzTraP2 interpolated the bands from 208 k-points that symmetry leaves distinct, and misses further points near the edges by about 1 meV.", "The undoped values hang on the gap, and the coefficient above all on the assumption that electrons and holes have the same relaxation time. At 300 K they hold only for a perfect crystal, since a real one's defects can outnumber so few carriers.", "Each mass is that of one parabolic band with as many electrons and the same conductivity or Seebeck coefficient. Those are of the electrons alone, and count the undoped crystal's own among them.", "The values without an axis are for grains of all orientations side by side.", "While one sign of carrier conducts, the coefficient depends on how the relaxation time changes with energy, and not on its length. The second set of values has scattering in proportion to the density of states, which in doped crystals missed measurements by more, nearly always falling short, and sometimes had the wrong sign.", "The highest power factor is sought among the dopings of 10¹⁷ to 10²¹ per cm³ that give the coefficient the carriers' own sign, and leave the Fermi level within 0.5 eV of the gap.", "Doping only moves the Fermi level in the static crystal's bands, which is crude at 10²¹ per cm³. Phonon drag and polarons are left out, and whether the crystal can be so doped or so heated isn't calculated.", "The remaining notes are on the crystal's structure and ground state.", "r²SCAN puts Cu's and Ag's filled d levels too high, so such a compound's gap is typically 0.8 to 1.5 eV too narrow, and can close."], "caution": "Some of these results are doubtful; see the notes after them.", "values": {"net_doping_per_cm3": [1e+18, 1e+19, 1e+20, 1e+21], "seebeck_coefficient_microvolt_per_K": {"300 K": [-393, -204, -64, null], "600 K": [-206, -258, -118, null], "900 K": [-140, -170, -154, null]}, "seebeck_coefficient_with_scattering_by_density_of_states_microvolt_per_K": {"300 K": [-345, -162, -41, null], "600 K": [-308, -234, -82, null], "900 K": [-228, -214, -115, null]}, "seebeck_coefficient_by_axis_microvolt_per_K": {"a": {"300 K": [-393, -204, -64, null], "600 K": [-126, -243, -116, null], "900 K": [-70, -117, -150, null]}, "b": {"300 K": [-394, -205, -64, null], "600 K": [-331, -277, -118, null], "900 K": [-248, -244, -158, null]}, "c": {"300 K": [-394, -205, -65, null], "600 K": [-242, -265, -119, null], "900 K": [-176, -196, -156, null]}}, "conductivity_over_relaxation_time_1e18_per_ohm_m_s": {"300 K": [0.062, 0.61, 5.8, null], "600 K": [0.29, 0.67, 5.8, null], "900 K": [1.4, 1.6, 5.8, null]}, "conductivity_over_relaxation_time_by_axis_1e18_per_ohm_m_s": {"a": {"300 K": [0.082, 0.81, 7.7, null], "600 K": [0.42, 0.9, 7.6, null], "900 K": [2.0, 2.3, 7.6, null]}, "b": {"300 K": [0.047, 0.46, 4.4, null], "600 K": [0.19, 0.5, 4.4, null], "900 K": [0.9, 1.1, 4.4, null]}, "c": {"300 K": [0.056, 0.56, 5.4, null], "600 K": [0.25, 0.61, 5.3, null], "900 K": [1.2, 1.4, 5.4, null]}}, "undoped_seebeck_coefficient_microvolt_per_K": {"300 K": -334, "600 K": -175, "900 K": -135}, "undoped_seebeck_coefficient_with_scattering_by_density_of_states_microvolt_per_K": {"300 K": -602, "600 K": -317, "900 K": -230}, "undoped_seebeck_coefficient_by_axis_microvolt_per_K": {"a": {"300 K": -186, "600 K": -82, "900 K": -63}, "b": {"300 K": -611, "600 K": -332, "900 K": -248}, "c": {"300 K": -392, "600 K": -219, "900 K": -172}}, "undoped_conductivity_over_relaxation_time_1e18_per_ohm_m_s": {"300 K": 0.0033, "600 K": 0.27, "900 K": 1.4}, "undoped_conductivity_over_relaxation_time_by_axis_1e18_per_ohm_m_s": {"a": {"300 K": 0.0049, "600 K": 0.4, "900 K": 2.0}, "b": {"300 K": 0.002, "600 K": 0.17, "900 K": 0.88}, "c": {"300 K": 0.0029, "600 K": 0.23, "900 K": 1.2}}, "undoped_carriers_of_each_sign_per_cm3": {"300 K": 4.2e+16, "600 K": 3.5e+18, "900 K": 1.9e+19}, "fermi_level_above_the_conduction_band_bottom_eV": {"300 K": [-0.05, 0.02, 0.16, null], "600 K": [-0.09, -0.03, 0.15, null], "900 K": [-0.05, -0.03, 0.13, null]}, "conductivity_mass_in_electron_masses": {"300 K": [0.46, 0.46, 0.48, null], "600 K": [0.47, 0.47, 0.49, null], "900 K": [0.49, 0.49, 0.5, null]}, "seebeck_mass_in_electron_masses": {"300 K": [0.46, 0.46, 0.47, null], "600 K": [0.47, 0.47, 0.47, null], "900 K": [0.47, 0.47, 0.48, null]}, "highest_power_factor_over_relaxation_time_1e10_W_per_m_K2_s": {"300 K": 2.9, "600 K": 8.0, "900 K": 14}, "doping_at_that_power_factor_per_cm3": {"300 K": 3e+19, "600 K": 8e+19, "900 K": 2e+20}, "seebeck_coefficient_at_that_power_factor_microvolt_per_K": {"300 K": -133, "600 K": -130, "900 K": -125}, "gap_of_these_bands_eV": 0.37}, "structure": {"cell": {"a": 6.813, "b": 8.849, "c": 5.519}, "sites": [["Ag", "2a", 0, 0, 0], ["Ag", "8f", 0.2594, 0.1649, 0.3934], ["P", "2b", 0.5, 0, 0.8863], ["O", "4c", 0.3182, 0, 0.0546], ["O", "4e", 0.5, 0.1438, 0.7273], ["F", "4d", 0, 0.1886, 0.6669]], "relaxed_in": "r²SCAN", "starting_structure": "a calculated one, made by putting other elements into a structure from the Materials Project or the Crystallography Open Database and relaxing it with the learned potential PET-OMat"}, "ground_state": {"method": "r²SCAN", "program": "dft", "energy_above_hull_meV_per_atom": 22, "magnetic_order": "none"}, "notes_on_the_results": {"notes": ["The undoped crystal's own electrons and holes change the coefficient by 10 μV/K or more up to 10¹⁹ per cm³ at 600 K and up to 10¹⁹ at 900 K, and the second set's often at heavier doping and lower temperature too. Those values hang on the gap, and on giving electrons and holes the same relaxation time. r²SCAN usually makes a gap too narrow. HSE06 gives these bands a gap of 1.47 eV.", "The bands have a gap of 0.37 eV, against a gap of 0.38 eV without spin–orbit coupling.", "Within 0.3 eV of their bottom, the conduction bands have minima at Γ (one valley).", "A null Seebeck coefficient at one doping is where the Fermi level would lie over 0.5 eV beyond the gap, which wasn't calculated.", "The remaining notes are on the crystal's structure and ground state.", "The crystal's relaxation moved far from the starting structure."]}, "run_times": {"this_property": ["r²SCAN+SOC single point with band energies, 3 runs (12 atoms, 128 k-points): from 21 s (bands at 52 k-points) to 56 s (bands at 142 k-points) on 16 vCPUs, summing to 2.1 min.", "BoltzTraP2, band interpolation and Boltzmann transport (12 atoms, 16 bands, 208 irreducible k-points): 8 s on 4 vCPUs (Intel Xeon).", "BoltzTraP2, band interpolation and search for valleys (12 atoms, 16 bands, 208 irreducible k-points): 3 s on 4 vCPUs (Intel Xeon).", "Together these used 34 vCPU-minutes."]}}